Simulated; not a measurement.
{"formula": "Ca2CuAuAs2", "space_group": "P-6m2", "property": "relaxed structure and formation energy", "method": {"name": "r²SCAN", "program": "dft", "known_error": "On compounds other than oxides and halides in our tests, it missed measured formation enthalpies by 0.06 eV per atom and volumes by 1.6% on average. Its competing phases and elements may have used any of our builds. Put on one zero, their energies agreed within 0.13 meV per atom in nine of ten, but about one magnetic run in fifty ended in another state."}, "notes": ["A learned potential took the relaxation's first steps, and DFT finished it. No distortion of lower symmetry was looked for, except any that an order of spins or orbitals brings, so the crystal may be unstable against one.", "The values with spin–orbit coupling rest on a further run, with no atom moved. All the others leave it out.", "The hull is built from a list of measured and predicted phases of these elements, in the same method. Most of those were relaxed by a learned potential and then loosely by DFT, which in a few left the potential's cell as it was.", "In our tests the cohesive energies of 22 transition metals missed by 0.4 eV per atom on average, and a compound carries its elements' errors in proportion.", "The states at the Fermi level are averaged over about 0.1 eV.", "A label such as As1 counts that element's sites, in the structure's order.", "Our list of phases has no other structure of this formula, so none was compared."], "values": {"formation_energy_eV_per_atom": -0.943, "energy_above_hull_meV_per_atom": 27, "cohesive_energy_eV_per_atom": 3.81, "band_gap_eV": 0.0, "states_at_fermi_level_per_eV_per_atom": 0.02, "unenhanced_sommerfeld_coefficient_mJ_per_K2_per_mol_of_atoms": 0.05, "density_g_per_cm3": 6.39, "volume_Å3_per_atom": 21.26, "magnetic_order": "none", "formation_energy_with_spin_orbit_eV_per_atom": -0.949, "band_gap_with_spin_orbit_eV": 0.0, "states_at_fermi_level_with_spin_orbit_per_eV_per_atom": 0.015, "dimensions_of_bonding": 3, "is_polar": false, "nearest_neighbours_Å": {"Au–As": 2.49, "Cu–As": 2.49, "Ca–Cu": 3.17}, "neighbours": {"Ca": "3 Cu at 3.17 Å, 6 As (3 at 3.17 and 3 at 3.20 Å) and 3 Au at 3.20 Å [CaAs₆ octahedron, angles 85 to 95°]", "Cu": "3 As at 2.49 Å and 6 Ca at 3.17 Å [CuAs₃ trigonal plane]", "Au": "3 As at 2.49 Å and 6 Ca at 3.20 Å [AuAs₃ trigonal plane]", "As1": "3 Au at 2.49 Å and 6 Ca at 3.20 Å", "As2": "3 Cu at 2.49 Å and 6 Ca at 3.17 Å"}, "shortest_distances_of_other_pairs_Å": {"Ca–Ca": 3.92}, "lowest_mixture_of_other_formulas": [{"formula": "CaAuAs", "space_group": "P6_3/mmc", "share_of_atoms": 0.5, "formation_energy_eV_per_atom": -0.992, "structure_is_from": "the Materials Project"}, {"formula": "CaCuAs", "space_group": "P6_3/mmc", "share_of_atoms": 0.5, "formation_energy_eV_per_atom": -0.946, "structure_is_from": "the Materials Project"}], "energy_above_that_mixture_meV_per_atom": 27}, "structure": {"cell": {"a": 4.307, "c": 7.938}, "sites": [["Ca", "2g", 0, 0, 0.247], ["Cu", "1c", "1/3", "2/3", 0], ["Au", "1f", "2/3", "1/3", 0.5], ["As", "1d", "1/3", "2/3", 0.5], ["As", "1e", "2/3", "1/3", 0]], "relaxed_in": "r²SCAN", "before_relaxation": {"source": "a calculated one from the Open Quantum Materials Database", "space_group": "P-6m2", "cell": {"a": 4.351, "c": 7.937}, "sites": [["Ca", "2g", 0, 0, 0.2464], ["Cu", "1c", "1/3", "2/3", 0], ["Au", "1f", "2/3", "1/3", 0.5], ["As", "1d", "1/3", "2/3", 0.5], ["As", "1e", "2/3", "1/3", 0]]}}, "notes_on_the_results": {"notes": ["Through its 6 As, Ca shares faces with 2 Ca, edges with 6 Ca, 3 Cu and 3 Au, and corners with 12 Ca (Ca–As–Ca 134°), 3 Cu and 3 Au. Through its 3 As, Cu shares edges with 6 Ca, and corners with 6 Ca and 6 Cu (Cu–As–Cu 120°). Through its 3 As, Au shares edges with 6 Ca, and corners with 6 Ca and 6 Au (Au–As–Au 120°).", "The formation energy is relative to fcc Ca, fcc Cu, fcc Au and black As (not its usual form).", "No lower state came from starting with parallel spins.", "It has no gap, as the valence and conduction bands overlap, by at least 0.33 eV.", "With spin–orbit coupling it has no gap, as the valence and conduction bands overlap by at least 0.13 eV. Without it there is none, as they overlap by at least 0.33 eV. The two overlaps come from different k-points, so a change in them needn't all be the coupling's."]}, "run_times": {"relaxation_and_ground_state": ["The learned potential PET-MAD, first guess at the structure, which DFT may not use (6 atoms): 15 s on 4 vCPUs (AMD EPYC).", "r²SCAN single point, 5 runs (6 atoms): from 8 s (320 k-points, light settings) to 23 s (81 k-points, spin-polarised) on 4 vCPUs, summing to 68 s.", "r²SCAN relaxation (6 atoms, 405 k-points, 5 steps): 18 s on 4 vCPUs (AMD EPYC).", "r²SCAN single point with band energies, 2 runs (6 atoms, 405 k-points): 9 s (bands at 12 k-points) and 62 s (bands at 155 k-points) on 4 vCPUs.", "r²SCAN single point with band energies (6 atoms, 405 k-points, bands at 441 k-points): 13 s on 16 vCPUs (AMD EPYC).", "r²SCAN single point with density of states (6 atoms, 196 k-points, 1,568-point k-mesh for the density of states): 58 s on 4 vCPUs (Intel Xeon).", "r²SCAN+SOC single point with density of states (6 atoms, 196 k-points, 1,568-point k-mesh for the density of states): 20 s on 16 vCPUs (AMD EPYC).", "r²SCAN+SOC single point with band energies (6 atoms, 196 k-points, bands at 9 k-points): 23 s on 4 vCPUs (AMD EPYC).", "Together these used 26 vCPU-minutes."]}}